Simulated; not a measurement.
{"molecule": "GaMe(NHMe)", "what": "The cross section and rate for the ionisation of methyl(methylamido)gallium by electrons, with its polarisability, in the gas", "formula": "C2H7GaN", "ligands": {"Me": "methyl", "NHMe": "methylamido"}, "about": "Each species is calculated as one molecule in vacuum, in its lowest form found. Molecules are chosen to fill series, and some have never been made.", "series": ["The ions of MMe(NHMe), in the gas", "The ions of GaMeX, in the gas", "The ions of GaMeₙ(NHMe), in the gas"], "method": {"structure": "The lowest form found of the neutral, a doublet, from starts that the learned potential OrbMol-v2 proposed. It was relaxed in ωB97X-D3(BJ), in PySCF.", "cross_section": "The binary-encounter-Bethe (BEB) model of Kim and Rudd (Phys. Rev. A 50, 3954), a formula with no fitted constant, on the binding and kinetic energies of Hartree–Fock orbitals from PySCF 2.15.1. Those are in def2-TZVP. The level with the largest share (99%) of the orbital that ωB97X-D3(BJ)'s ion lacks is moved to ωB97M-V's vertical ionisation energy, as is any that lies above that, and the others keep Hartree–Fock's energies, which are often too deep. The rates depend strongly on those levels, so they're rougher than the peak. It's the total over all the ions that a collision gives, but leaves out excitation followed by autoionisation. Orbitals of like energies are listed together. Atoms beyond Ne have that basis uncontracted, and SBKJC core potentials, after Huo and Kim (Chem. Phys. Lett. 319, 576). Ionisation from those cores is left out.", "on_G₀W₀'s_levels": "The same sum, on ωB97X-D3(BJ)'s orbitals in that basis, with their binding energies from PySCF's G₀W₀ (density-fitted, by analytic continuation), and with no level moved. Each estimates a band of the photoelectron spectrum, without spin–orbit coupling, though beyond about 20 eV a real band often breaks up into satellites. Levels that DFT puts deeper than 40 eV only keep DFT's energies, and are marked so. A level's make-up is Löwdin's, in the free atoms' orbitals. Each spin has levels of its own, which only roughly stand for the ion's multiplets.", "dipole_and_polarisability": "ωB97M-V without its VV10 term, in PySCF, with all electrons in x2c-TZVPPall and diffuse functions. The polarisability is the electronic part alone, from the dipole in small static fields."}, "checks_against_measurements": ["On 13 measured peak cross sections of main-group molecules (etchants, CO2 and halides of Si, Ga, Ge and Sn), BEB on Hartree–Fock's levels is off by a mean of 1.54 Å² (20.6%), and it misses the limits that were set beforehand (20% in values, 50% in their differences, and 85% of those with the right sign). Its mean signed error is -9.8%, and its largest is 3.71 Å². Its differences between related molecules are 38% off, and 10 of the 11 that are clearly not zero have the right sign. On those 13, BEB on G₀W₀'s levels is off by 22.7%, and misses the limits too. On 7 more (alcohols, oxides of nitrogen and C2H2), which are too few to judge, the two are off by 12.5% and 20.6%, or 16.1% and 19.5% with a rough value for SiMe4.", "The rates, and the cross sections away from the peak, aren't checked.", "On 240 measured photoelectron bands up to 20 eV, of 50 small closed-shell molecules with no metal (matched in order), G₀W₀ is off by a mean of 0.24 eV (1.6%) and at most 1.0 eV, which passes the limit of 3% that was set beforehand. On 58 measured first bands of closed shells, many with heavy atoms, G₀W₀ is off by a mean of 0.15 eV (1.3%) and at most 0.5 eV, which passes the limit of 3% that was set beforehand. Radicals' aren't checked.", "On 16 measured polarisabilities (of hydrides, halides, three metallocenes and OsO4), ωB97M-V is off by a mean of 0.31 Å³ (3.6%), which passes the limit of 6% that was set beforehand, as do its trends. It had no case like this one, so this counts as unchecked."], "vertical_ionisation_energy_eV": {"ωB97M-V": 7.34, "PBE0-D3(BJ)": 7.35, "r²SCAN-D4": 7.43, "B2GP-PLYP-D3(BJ)": 7.3, "CCSD(T)": 7.34}, "Hartree–Fock_orbitals_[binding_eV,kinetic_eV,electrons]": [[7.9, 25.2, 1, "moved to the ionisation energy"], [9.6, 40.6, 2], [10.9, 35.7, 1], [11.9, 38.8, 1], [13.6, 31.2, 1], [14.0, 28.9, 1], [14.8, 26.7, 4], [15.3, 36.8, 1], [15.6, 26.9, 2], [15.7, 37.1, 1], [17.4, 32.5, 2], [23.9, 41.4, 2], [25.0, 37.3, 2], [30.3, 159.1, 2], [31.3, 350.1, 8], [31.9, 235.9, 2], [122.5, 166.7, 6], [178.5, 88.6, 2], [305.3, 435.9, 4], [422.3, 601.9, 2]], "BEB_cross_section_Å²": {"8 eV": 0.105, "10 eV": 0.473, "12 eV": 1.07, "15 eV": 2.09, "20 eV": 4.56, "30 eV": 7.97, "50 eV": 10.8, "70 eV": 11.4, "100 eV": 11.1, "200 eV": 8.89, "500 eV": 5.4, "1000 eV": 3.36}, "its_peak": {"eV": 74, "Å²": 11.4}, "BEB_rate_coefficient_for_Maxwellian_electrons_m³_per_s": {"kT = 2 eV": {"value": 6.1e-16, "with_the_methods'_highest_and_lowest_ionisation_energies": [5.8e-16, 6.2e-16]}, "kT = 3 eV": {"value": 3.5e-15, "with_the_methods'_highest_and_lowest_ionisation_energies": [3.4e-15, 3.5e-15]}, "kT = 5 eV": {"value": 1.8e-14, "with_the_methods'_highest_and_lowest_ionisation_energies": [1.8e-14, 1.8e-14]}, "kT = 10 eV": {"value": 8.4e-14, "with_the_methods'_highest_and_lowest_ionisation_energies": [8.3e-14, 8.4e-14]}}, "on_G₀W₀'s_levels": {"G₀W₀_levels_[binding_eV,kinetic_eV,electrons,make-up]": [[7.5, 28.6, 1, "45% Ga 4p, 27% Ga 4s"], [8.8, 42.0, 2, "76% N 2p"], [10.5, 40.8, 1, "47% C 2p, 22% N 2p"], [11.1, 43.1, 1, "44% C 2p, 26% N 2p"], [13.0, 30.1, 1, "43% C 2p, 30% H 1s"], [13.3, 29.6, 1, "48% C 2p, 32% H 1s"], [14.0, 27.5, 4, "57% C 2p, 36% H 1s"], [14.5, 38.6, 2, "42% N 2p, 31% C 2p"], [14.7, 27.4, 2, "54% C 2p, 30% H 1s"], [16.1, 34.3, 2, "40% N 2p, 28% C 2p"], [21.4, 48.8, 2, "34% H 1s, 29% C 2s"], [22.0, 50.7, 2, "48% C 2s, 38% H 1s"], [25.5, 342.4, 10, "96% Ga 3d"], [26.8, 70.3, 2, "46% N 2s"], [104.5, 165.6, 6, "100% Ga 3p", "DFT's"], [155.4, 87.9, 2, "99% Ga 3s", "DFT's"], [279.5, 435.5, 4, "99% C 1s", "DFT's"], [391.3, 601.4, 2, "100% N 1s", "DFT's"]], "BEB_cross_section_Å²": {"8 eV": 0.0765, "10 eV": 0.546, "12 eV": 1.22, "15 eV": 2.48, "20 eV": 5.23, "30 eV": 8.98, "50 eV": 12.0, "70 eV": 12.6, "100 eV": 12.2, "200 eV": 9.81, "500 eV": 5.97, "1000 eV": 3.72}, "its_peak": {"eV": 72, "Å²": 12.6}, "BEB_rate_coefficient_for_Maxwellian_electrons_m³_per_s": {"kT = 2 eV": 6.7e-16, "kT = 3 eV": 4e-15, "kT = 5 eV": 2.1e-14, "kT = 10 eV": 9.5e-14}, "agreement": "Its first level, at 7.46 eV, is 2% above ωB97M-V's vertical ionisation energy. Its peak is 10% above that on Hartree–Fock's levels, and its rate at kT = 3 eV is 13% above theirs."}, "in_ωB97M-V": {"dipole_moment_D": 0.48, "mean_polarisability_Å³": 10.8}, "atoms_in_ωB97X-D3(BJ)_Å": "Ga 0.000 0.000 0.000; C -0.505 1.879 -0.443; H -1.535 2.101 -0.169; H 0.162 2.561 0.092; H -0.379 2.038 -1.517; C 2.732 0.356 -1.012; N 1.719 -0.493 -0.406; H 3.080 -0.036 -1.975; H 3.608 0.486 -0.364; H 2.317 1.350 -1.197; H 2.045 -1.426 -0.213", "run_times": ["ωB97X-D3(BJ) relaxations of a neutral species, with its vibrations, and its single points in four functionals and with spin–orbit coupling, and its ions at that structure, its Hartree–Fock orbitals and its dipole in small fields, in PySCF (11 atoms): 925 s on 4 vCPUs (AMD EPYC).", "ωB97X-D3(BJ) single points of a neutral and its cation, with the neutral's Hartree–Fock orbitals and G0W0 levels, in PySCF (11 atoms): 91 s on 4 vCPUs (AMD EPYC)."]}